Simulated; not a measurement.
{"material": "amorphous Ge₂₂Te₄₆Se₃₂", "nominal_atomic_percent": {"Ge": 22.0, "Se": 32.0, "Te": 46.0}, "how_its_cells_were_made": "A learned potential (a NEP) cooled 6 melts of about 100 atoms (starting temperature 1200 K) at 0.7 K/ps, under 0.3 GPa, and another, PET-MAD, annealed them. VASP, in r²SCAN+rVV10 without spin, then relaxed each glass's atoms and volume at 0 K. The melts were cooled under a load, which was chosen to bring six trial glasses near their measured densities. So fast a quench leaves more disorder than a real glass has, and the composition may really crystallise or unmix.", "cells": 6, "density": {"method": "The volume that VASP's r²SCAN+rVV10 gave after the learned potential's quench.", "known_error": "It was about 4% under the measured density in 32 chalcogenide glasses and films.", "g_per_cm3": 4.96}, "thermal_conductivity": {"method": "Calculated by the harmonic theory of Allen and Feldman, in r²SCAN+rVV10 without spin, by our plane-wave PAW DFT code. That relaxed each cell's atoms again at its volume, to 0.003 eV/Å, and found its force constants by perturbation theory, at 300 eV and Γ. They were interpolated to 4×4×4 wavevectors, with the long-ranged forces of the Born charges. Those forces are left out in cells 1 and 5, where the filled and empty levels at that k-point, which may be a defect's, lie within 0.5 eV, and the levels there are smeared by 0.05 eV. A mode's diffusivity sums its couplings to the others by the heat flux, and we gave that sum's delta function a Gaussian's standard deviation of 0.3 to 0.32 meV, which is four spacings of the lower half of the modes. The modes have Bose–Einstein statistics, and the structure is frozen at every temperature. Anharmonicity, the long free paths of sound waves, any electrons' heat and a film's interfaces are left out.", "known_error": "It usually reads low, and it failed its check on changes. For about 35 chalcogenide glasses and films at room temperature, it gave a median of about 0.75 of the measured value, and 0.6 to 1.15 for eight in ten. Most bulk selenides read about 0.7, as did Ge₂Sb₂Te₅, the best-measured film, while one laboratory's films and two Te-rich glasses mostly read high. It followed the changes among bulk Ge–Ga–Se glasses, but among like tellurides it did worse than assuming none. Other temperatures are unchecked, and many such glasses soften or crystallise below 600 K.", "numerical_tests": "In tests on about ten chalcogenide cells, another k-point moved the value at 300 K by up to 4%, and the recommended 500 eV by about 1% at most. Leaving out the Born charges' forces lowered it by 2 to 6%. VASP's force constants, with our own sum, gave 7% more in one cell. Twice the atoms moved GeSe₂'s by −1 ± 3%.", "cautions": ["Some of these results are doubtful; see the notes after them."], "at_300_k_w_per_m_k": 0.127, "its_standard_error_over_the_cells": 0.001, "by_cell_at_300_k_w_per_m_k": {"1": 0.131, "2": 0.13, "3": 0.122, "4": 0.124, "5": 0.127, "6": 0.126}, "thermal_diffusivity_at_300_k_mm2_per_s": 0.106, "by_temperature_w_per_m_k": {"100 K": 0.119, "150 K": 0.123, "200 K": 0.125, "250 K": 0.126, "300 K": 0.127, "400 K": 0.127, "500 K": 0.127, "600 K": 0.128}, "notes_on_the_results": {"cautions": ["In cell 1, some interpolated modes away from Γ are imaginary, and are left out."]}}, "minimum_thermal_conductivity": {"method": "Cahill and Pohl's formula, for comparison, with the speeds of sound from Voigt's averages of VASP's r²SCAN+rVV10 elastic constants. For those a learned potential proposed how the ions follow a strain.", "known_error": "It reads high. For about 35 chalcogenides, the value at 300 K was a median 1.3 times the measured one, and 1.1 to 2.1 for eight in ten. Such cells' Young's moduli average about 14% under the measured ones, so the speeds are probably a little low.", "longitudinal_and_transverse_speeds_km_per_s": [2.19, 1.2], "at_300_k_w_per_m_k": 0.24, "at_high_temperature_w_per_m_k": 0.25}, "thermodynamics": {"method": "Our harmonic sums over the same r²SCAN+rVV10 modes of our DFT code, at constant volume.", "known_error": "They weren't checked against measurements. They leave out anharmonicity, expansion, the glass transition and the configurational entropy.", "heat_capacity_j_per_g_k": {"100 K": 0.187, "150 K": 0.215, "200 K": 0.229, "250 K": 0.236, "300 K": 0.24, "400 K": 0.244, "500 K": 0.246, "600 K": 0.247}, "vibrational_entropy_at_300_k_j_per_k_and_mole_of_atoms": 45.2, "zero_point_energy_mev_per_atom": 22.9}, "vibrations": {"method": "Our sums over the same harmonic r²SCAN+rVV10 modes and Allen–Feldman diffusivities of our DFT code, with the cells pooled. A participation ratio is 1 where all atoms share a mode's energy equally.", "known_error": "They weren't checked against measurements. In four cells of various glasses, VASP's wavenumbers agreed within about 5 cm⁻¹ (root mean square). So small a cell describes the lowest band poorly, and overstates a localised mode's participation ratio.", "columns": ["per cent of the modes", "their mean diffusivity in mm²/s", "per cent of the conductivity at 300 K", "their mean participation ratio at Γ", "per cent of the infrared intensity at Γ, by the Born charges of cells 2, 3, 4 and 6"], "by_wavenumber_per_cm": {"0 to 20": [3.3, 0.434, 14.0, 0.35, 0.5], "20 to 40": [11.1, 0.261, 28.2, 0.43, 2.3], "40 to 60": [13.7, 0.182, 24.2, 0.43, 5.1], "60 to 80": [13.7, 0.126, 16.7, 0.44, 6.9], "80 to 100": [10.8, 0.08, 8.4, 0.37, 7.4], "100 to 120": [6.2, 0.05, 2.9, 0.25, 6.1], "120 to 140": [3.5, 0.024, 0.8, 0.15, 4.9], "140 to 160": [5.8, 0.02, 1.1, 0.13, 5.2], "160 to 180": [6.1, 0.014, 0.8, 0.1, 3.4], "180 to 200": [3.8, 0.008, 0.3, 0.07, 3.9], "200 to 220": [3.4, 0.007, 0.2, 0.05, 5.1], "220 to 240": [4.9, 0.012, 0.5, 0.07, 11.9], "240 to 260": [4.8, 0.022, 0.9, 0.11, 18.9], "260 to 280": [4.2, 0.015, 0.5, 0.1, 10.3], "280 to 300": [3.5, 0.012, 0.3, 0.09, 6.2], "300 to 320": [1.4, 0.005, 0.1, 0.06, 2.0]}}, "dielectric_response": {"method": "Perturbation theory in r²SCAN+rVV10 by our DFT code, on one shifted k-point, with the ions' part from the harmonic modes at Γ. One soft mode can dominate that part in a cell, so these are medians over cells 2, 3, 4 and 6.", "known_error": "These weren't checked against measurements, and defect levels in a quenched cell's gap can inflate them. In 99 chalcogenide cells the electronic constant was a median 6% above that of a method in VASP, and the static one 9%. In cells 2, 3, 4 and 6, the program warned that the k-points may be too few for this response.", "electronic_dielectric_constant": 11.0, "static_dielectric_constant": 20.4, "mean_born_charges_e": {"Ge": 2.4, "Se": -1.51, "Te": -0.08}}, "run_times": ["r²SCAN+rVV10 relaxation, perturbation theory and Allen–Feldman sums in our DFT code, 2 runs (100 atoms): 2,733 to 3,144 s each on 16 vCPUs (AMD EPYC).", "r²SCAN+rVV10 relaxation, perturbation theory with a field and Allen–Feldman sums in our DFT code, 4 runs (100 atoms): 2,926 to 3,207 s each on 16 vCPUs (AMD EPYC)."]}